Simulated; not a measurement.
{"formula": "Ag3PdBr6Cl2", "space_group": "C2/m", "property": "optical response and colour of a metal", "method": {"name": "r²SCAN+rVV10", "program": "dft", "known_error": "In our tests on 21 metals, its reflectance near 633 nm missed the measured one by 4 percentage points in the median, but by 19 to 28 in copper, TiN and AuAl₂, and in an earlier test by 38 in VN."}, "notes": ["The spectrum is that of independent particles, without local fields or spin–orbit coupling. The free electrons' damping isn't calculated, but taken as 0.1 eV. The transitions between bands are smeared by 0.1 eV, and their lifetimes, which would smooth peaks and dips, are left out.", "A reflectance is a flat surface's at normal incidence, and the colour is that of its mirror reflection in daylight. They and ε are means over polarisations. The film is free-standing and has that mean ε, and the sunlight is AM1.5G. The sphere is far smaller than the wavelength, and a value for a range is a mean over photon energy. The dip is the lowest clear local minimum from 390 to 750 nm, and its place is only rough.", "r²SCAN+rVV10 puts the filled d bands of Ag too high, so any transitions from them begin too low, in a true metal by some tenths of an eV.", "The lowest plasmon is taken as the first energy at which ε₁ rises through zero with an ε₂ under 2, or under 5 if that zero is sharp. The strongest peak of energy loss can lie far higher. Over 8 eV ε₁ often grazes zero, so the plasmon can be many eV wide, and another zero could have counted. Its energy hasn't been tested against measurement."], "caution": "The crystal's structure or ground state is in some doubt; see the notes after the results.", "values": {"unscreened_plasma_energy_of_free_electrons_eV": 1.42, "least_unscreened_plasma_energy_over_polarisations_eV": 0.93, "polarisation_of_plasmon_and_onset": "in the direction in which the crystal conducts best", "lowest_plasmon_eV": 17.61, "interband_onset_eV": null, "reflectance_percent": {"450 nm": 20, "550 nm": 19, "633 nm": 29, "650 nm": 31}, "permittivity_at_633_nm": {"ε1": 0.64, "ε2": 4.9}, "dip_in_reflectance": {"wavelength_nm": 520, "reflectance_percent": 17}, "interband_ε2": {"0.5 eV": 15, "0.75 eV": 12, "1 eV": 13, "1.25 eV": 11, "1.5 eV": 6.3, "2 eV": 4.7, "3 eV": 2.5, "5 eV": 2.5}, "colour_CIELAB": {"L*": 53, "a*": 11, "b*": 5, "C*": 12}, "sunlight_absorbed_by_an_opaque_piece_percent": 69, "daylight_through_a_10_nm_film_percent": 69, "width_of_hyperbolic_range_eV": 0.06, "absorption_of_a_small_sphere_in_water_um2_per_um3": {"400 to 700 nm": 24, "700 to 1350 nm": 12}, "mean_interband_ε2_from_800_to_2500_nm": 11}, "structure": {"cell": {"a": 13.44, "b": 7.573, "c": 6.035, "beta": 96.36}, "sites": [["Ag", "2a", 0, 0, 0], ["Ag", "4f", 0.25, 0.25, 0.5], ["Pd", "2d", 0, 0.5, 0.5], ["Br", "4i", 0.3642, 0, 0.7459], ["Br", "8j", 0.087, 0.2604, 0.7354], ["Cl", "4i", 0.1668, 0, 0.2045]], "relaxed_in": "r²SCAN+rVV10", "starting_structure": "a calculated one from the Alexandria database"}, "ground_state": {"method": "r²SCAN+rVV10", "program": "dft", "energy_above_hull_meV_per_atom": 26, "magnetic_order": "none"}, "notes_on_the_results": {"notes": ["The free electrons' plasma energy is 1.42 eV (2.0 at 16° from a, 1.1 along b and 0.9 at 22° from c). The plasmon is given for light polarised in the direction in which the crystal conducts best. That polarisation's ε₁ first rises through zero at 0.85 eV, but with an ε₂ of 4.9 that is too damped to count as a plasmon. With such a loss a zero counts only if its width is under a fifth of its energy, and this one's width is 0.62 eV. The lowest zero that is sharp, or has little loss, is the plasmon at 17.61 eV.", "Up to 8 eV, the mean ε₂ of the transitions between bands has a local peak of 2.5 at 5.0 eV. For light polarised in the direction in which the crystal conducts best, the ε₂ of the transitions between bands is already over 1 at 0.3 eV, the lowest energy that is looked at, so no onset is given. A clear window, in which it stays under 1 just above the plasmon, is looked for only where the plasmon lies under 5 eV.", "At 633 nm, by axis, ε is −0.16 + 4.5i along b, −0.05 + 4.3i at 39° from a and 2.1 + 5.9i at 32° from c. Depending on the polarisation, the reflectance runs from 27 to 30%, a contrast of 3 points.", "Between 0.5 and 5 eV, a small sphere of it in water absorbs with its most prominent peak at 2.76 eV, where its cross-section for each volume is 29 μm² per μm³ and ε is 0.46 + 2.9i for the polarisation that absorbs most. The sphere's plasmon needs ε₁ near −3.5 and a small ε₂.", "From 0.38 eV to 0.44 eV the crystal is hyperbolic: ε₁ is negative for one polarisation and positive for another, and in both larger in size than ε₂. The loss matters least at 0.40 eV, where ε is −28 + 16i at 29° from a and 17 + 16i at 35° from c. Its lower end is set by the positive ε₁, and just beyond it ε is 16 + 16i at 35° from c. Its upper end is set by the positive ε₁, and just beyond it ε is 18 + 19i at 36° from c.", "The remaining notes are on the crystal's structure and ground state.", "By the formula's charges, there are holes on its Ag or its anions, which r²SCAN+rVV10 may spread too far. So the real crystal may have moments or a gap, as most other salts with such holes do in our calculations."]}, "run_times": {"this_property": ["r²SCAN+rVV10 single point with independent-particle optics (12 atoms, 192 k-points, 156 bands, k·p interpolation between the k-points): 62 s on 16 vCPUs (Intel Xeon)."]}}